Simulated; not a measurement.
{"formula": "Tl3DyY2Se6", "space_group": "C2/m", "property": "band gap", "method": {"name": "HSE06, without phonons or spin–orbit coupling, but for the values that name the coupling", "program": "our DFT code", "known_error": "In our tests on six semiconductors with 4f electrons in the core, HSE06's gap was narrower than the measured one, mostly an edge of absorption, by 0.35 eV on average and by up to 0.6."}, "notes": ["HSE06's band edges were sought on its k-mesh, at points where the ground state's bands lie at or near their edges, and where its own levels pointed to a narrower gap. So a place that symmetry doesn't fix is usually taken from those bands, and is only rough.", "Real 4f levels can lie within the gap, and absorb light below it.", "Coordinates of k are in the reciprocal axes of the conventional cell.", "The remaining notes are on the crystal's structure and ground state.", "Dy is calculated as trivalent, with its 4f electrons held in the core, so their moment and levels are left out. Its PAW file is pslibrary's, regenerated with an added f projector that was set by agreement with VASP.", "The ground state's values with spin–orbit coupling are our DFT code's without it, plus the changes that VASP finds in r²SCAN, since our DFT code can't add it with our PAW files that hold 4f electrons in the core."], "structure": {"cell": {"a": 7.165, "b": 12.411, "c": 8.055, "beta": 107.25}, "sites": [["Tl", "2a", 0, 0, 0], ["Tl", "4g", 0, 0.3333, 0], ["Dy", "2d", 0, 0.5, 0.5], ["Y", "4h", 0, 0.1667, 0.5], ["Se", "4i", 0.2361, 0, 0.7061], ["Se", "8j", 0.2351, 0.3337, 0.7061]], "relaxed_in": "r²SCAN+rVV10", "starting_structure": "a calculated one from the Alexandria database"}, "values": {"band_gap_eV": 1.74, "gap_type": "indirect", "valence_top_at": "zone-boundary point k = (0, 0, 0.5)", "conduction_bottom_at": "near k = (0.07, 1, −0.08)", "least_direct_gap_eV": 2.25, "least_direct_gap_at": "zone-boundary point k = (0, 0, 0.5)", "band_gap_with_spin_orbit_eV": 1.67, "least_direct_gap_with_spin_orbit_eV": 2.01}, "ground_state": {"method": "r²SCAN+rVV10", "program": "our DFT code", "energy_above_hull_meV_per_atom": 0, "band_gap_eV": 1.45, "band_gap_with_spin_orbit_eV": 1.38, "magnetic_order_without_4f_moments": "none"}, "notes_on_the_results": {"notes": ["The gap with spin–orbit coupling is HSE06's, less the 0.07 eV that the coupling takes from the gap in VASP's r²SCAN on this structure. That is only an estimate. The least direct gap with it is estimated in the same way. The coupling can't be added in our DFT code, since our PAW files with 4f electrons in the core are only scalar-relativistic."]}, "run_times": {"this_property": ["Our DFT code, HSE06 single point with band energies (12 atoms, 48 k-points, bands at 6 k-points): 4.6 min on 16 vCPUs (Intel Xeon)."]}}